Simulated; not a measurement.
{"formula": "NbFeSb", "space_group": "F-43m", "property": "a first look at the mean thermal expansion and, from orthorhombic up, each axis's", "method": {"name": "quasi-harmonic phonons in a learned potential, starting from the crystal as relaxed in r²SCAN", "program": "the learned potential PET-MAD", "settings": {"potential": "PET-MAD"}, "run_in": "PET-MAD", "by_quantity": ["bulk modulus: PET-MAD, Reuss's bound at 300 K, on a structure that the potential relaxed and DFT didn't", "Grüneisen parameter, linear thermal expansion: PET-MAD, quasi-harmonic to first order, on a structure that the potential relaxed and DFT didn't, at 300 K", "heat capacity: PET-MAD, quasi-harmonic to first order, at constant pressure, on a structure that the potential relaxed and DFT didn't, at 300 K", "mean linear thermal expansion: PET-MAD, quasi-harmonic to first order, on a structure that the potential relaxed and DFT didn't"], "in_general": "The potential, not DFT, relaxes the crystal, whose phonons are calculated with it pulled and pushed. Grüneisen's relation gives the expansion, at the volume of 0 K. A potential's phonons can change erratically with strain. Which axis expands most is often wrong. The potential gives the forces and stresses. Our own scripts relax the crystal and take its compliance and force constants by finite differences, phonopy interpolates those, and the scripts sum over the modes.", "caveats": ["This first-order formula was chosen here over the full quasi-harmonic one because it matched measured expansions better, and this crystal may have been among those compared."]}, "values": {"mean_linear_thermal_expansion_at_300_K_by_a_learned_potential_in_10⁻⁶/K": 7.3, "mean_linear_thermal_expansion_from_300_to_1000_K_by_a_learned_potential_in_10⁻⁶/K": 7.7, "mean_Grüneisen_parameter_at_300_K_by_a_learned_potential": 1.59, "thermal_pressure_coefficient_at_300_K_by_a_learned_potential_in_MPa/K": 3.48, "Reuss_bulk_modulus_at_300_K_by_a_learned_potential_in_GPa": "156.9 (and 161.1 at 0 K without vibrations)", "heat_capacity_at_constant_pressure_at_300_K_by_a_learned_potential_in_J/(K·mol_of_atoms)": 23.2, "thermal_expansion_along_a_at_300_K_by_a_learned_potential_in_10⁻⁶/K": 7.3, "thermal_expansion_along_b_at_300_K_by_a_learned_potential_in_10⁻⁶/K": 7.3, "thermal_expansion_along_c_at_300_K_by_a_learned_potential_in_10⁻⁶/K": 7.3}, "structure": {"cell": {"a": 5.925}, "sites": [["Nb", "4a", 0, 0, 0], ["Fe", "4c", 0.25, 0.25, 0.25], ["Sb", "4b", 0.5, 0.5, 0.5]], "relaxed_in": "r²SCAN", "starting_structure": "a calculated one from the Materials Project"}, "notes_on_the_results": {"notes": ["Thermal expansion, quasi-harmonic to first order, in the learned potential PET-MAD, which learned r²SCAN. The potential itself relaxed the crystal, to 17.38 Å³ per atom, and every value here is for that structure, which DFT didn't relax. The phonons are on a dense mesh, with the crystal pulled and pushed a little. It leaves out electrons, spins, defects, melting and other changes of phase, and any anharmonicity beyond the modes' shift with strain.", "At 300 K the mean linear coefficient is 7.3 × 10⁻⁶/K. The mean coefficient is 4.2 at 100 K, 6.6 at 200 K, 7.5 at 400 K, 7.7 at 500 K, 7.8 at 700 K, 7.8 at 1000 K and 7.9 at 1300 K, and averages 7.7 from 300 to 1000 K. The modes and the stiffness are kept as at 0 K, so a real crystal's coefficient usually rises further when hot.", "At 300 K the coefficient is the mean Grüneisen parameter, 1.59, times the heat capacity, 2.19 J/(K cm³), over three times the bulk modulus, 159.2 GPa by Reuss's bound, all at the volume that zero-point motion gives at 0 K. The first two multiply to the thermal pressure coefficient, by which the pressure rises at fixed volume: 3.48 MPa/K.", "The lowest third of the modes, at 118 cm⁻¹ on average and with 57% of their kinetic energy on Sb, have a Grüneisen parameter of 1.42, and add 2.3 × 10⁻⁶/K to the mean coefficient. For the middle third (201 cm⁻¹, 61% on Nb) those are 1.62 and 2.5, and for the highest (273 cm⁻¹, 78% on Fe) 1.73 and 2.5.", "Zero-point motion changes the static crystal's volume by +0.34%, and warming to 300 K by a further +0.43%. That takes the bulk modulus from the static crystal's 161.1 GPa to 156.9. The heat capacity at 300 K is 23.0 J/(K·mol of atoms) at constant volume, and 23.2 at constant pressure."]}, "run_times": {"this_calculation": ["The learned potential PET-MAD, relaxation (3 atoms): 15 s on 4 vCPUs (AMD EPYC).", "The learned potential PET-MAD, relaxation, and quasi-harmonic phonons in supercells (3-atom unit cell): 44 s on 4 vCPUs (AMD EPYC).", "Together these used 3.9 vCPU-minutes."]}}